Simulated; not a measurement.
{"formula": "CuMg14MnO16", "space_group": "Pmmm", "property": "orbital make-up of the electronic states", "method": {"name": "r²SCAN+U (U = 1.7 eV on Mn), with Löwdin's projections of the states", "program": "our DFT code", "known_error": "In our tests on eleven compounds of Cr to Ni, VASP's U, which acts on other orbitals than our DFT code's, gave the d states 1 to 9 points more of the valence edge, in one made the lowest empty state another band's, and moved the d states' centre up by up to 0.4 eV and the anion's p down by up to 0.6 in the five where those were compared, while another choice of orbitals often changes a share by 10 to 60% of itself."}, "notes": ["Our DFT code projects the states on free atoms' orbitals, made orthogonal by Löwdin's method, and our own script averages over energy, so counts and shares are approximate.", "A shell's centre is the mean energy of the middle 80% of its filled states, over all its element's atoms, and its marks are the means around their 10% and 90% points. Its count includes its share of the bonds, so a formally empty shell has one too.", "What a shell has below the lowest energy that is counted, as in the 2s bands of N, O and F, is left out, so its count can be short.", "Energies are from the Fermi level, and states are counted down to −12 eV. A shell may have gaps between its marks, so its centre is a mean and needn't be a level. Weight in a distant band can pull a mark far out, and the centre too.", "The U lowers the filled states of the shell that it acts on and raises the empty ones, so these figures depend on its size.", "Densities of states are of both spins, and are converged to about 5%, except beside narrow peaks and in dips. Those at the Fermi level are averaged over about 0.1 eV, so beside a steep edge they take in its tail.", "The rest of the states lies in shells that aren't named, such as most elements' outer s, or in no orbital, as between the atoms. Most metals' empty p shells aren't projected on, so their neighbours' counts and shares take in part of that weight.", "The remaining notes are on the crystal's structure and ground state.", "r²SCAN binds monovalent Cu in oxides too weakly against divalent Cu and the metal, by about 0.1 eV for each Cu atom in our test against measurement. So it makes Cu₂O unstable against CuO and Cu, though the real one is stable.", "r²SCAN+U can choose the wrong magnetic order, or give one to a crystal that really has none."], "caution": "The crystal's structure or ground state is in some doubt; see the notes after the results.", "structure": {"cell": {"a": 4.207, "b": 8.424, "c": 8.485}, "sites": [["Cu", "1a", 0, 0, 0], ["Mg", "1c", 0, 0, 0.5], ["Mg", "1g", 0, 0.5, 0.5], ["Mg", "2o", 0.5, 0.2455, 0], ["Mg", "2p", 0.5, 0.249, 0.5], ["Mg", "2s", 0.5, 0, 0.2491], ["Mg", "2t", 0.5, 0.5, 0.253], ["Mg", "4u", 0, 0.2474, 0.2509], ["Mn", "1e", 0, 0.5, 0], ["O", "1b", 0.5, 0, 0], ["O", "1d", 0.5, 0, 0.5], ["O", "1f", 0.5, 0.5, 0], ["O", "1h", 0.5, 0.5, 0.5], ["O", "2m", 0, 0.2542, 0], ["O", "2n", 0, 0.2504, 0.5], ["O", "2q", 0, 0, 0.2575], ["O", "2r", 0, 0.5, 0.2558], ["O", "4v", 0.5, 0.2503, 0.2487]], "relaxed_in": "r²SCAN+U (U = 1.7 eV on Mn)", "starting_structure": "a calculated one from the Materials Project"}, "values": {"filled_shells": {"Cu 3d": {"electrons_per_atom": 9.5, "centre_eV": -2.28, "lower_mark_eV": -5.0, "upper_mark_eV": -0.9}, "Mn 3d": {"electrons_per_atom": 5.1, "centre_eV": -3.93, "lower_mark_eV": -6.7, "upper_mark_eV": -1.3}, "O 2p": {"electrons_per_atom": 5.5, "centre_eV": -4.53, "lower_mark_eV": -6.5, "upper_mark_eV": -3.1}}, "states_at_the_fermi_level_per_eV_per_atom": 0.074, "mean_states_per_eV_per_atom_in_ranges_from_the_fermi_level": {"−1.5 to 0 eV": 0.084, "−0.3 to 0 eV": 0.057, "0 to 0.3 eV": 0.059, "0 to 1.5 eV": 0.021}, "shares_at_the_fermi_level_percent": {"Cu 3d": 47, "O 2p": 34, "Mn 3d": 15, "the rest": 5}, "states_at_the_fermi_level_per_eV_per_atom_of_its_element": {"Cu 3d": 1.1, "Mn 3d": 0.35, "O 2p": 0.05}}, "ground_state": {"method": "r²SCAN+U", "program": "our DFT code", "energy_above_hull_meV_per_atom": 32, "magnetic_order": "ferrimagnetic", "kind_of_order_is_decided_in_this_method": false}, "notes_on_the_results": {"notes": ["Within 1.5 eV of the Fermi level the density of states, per eV and atom and averaged over about 0.1 eV, is highest (0.16) at −1.25 eV. It stays above half of that from −2.43 to −0.83 eV, which reaches beyond those 1.5 eV. Within 1.5 eV of the Fermi level it is lowest (0.000) at the upper end of that range.", "The remaining notes are on the crystal's structure and ground state.", "The magnetic order is undecided, since the lowest states are too close to rank with confidence.", "The electrons with a U may settle in several states, and this is the lowest that a search found in this cell.", "The ground state's Fermi level lies about 1.1 eV below a gap of about 1.6 eV, with 1 hole between them for every 32 atoms.", "The crystal comes out as a metal with its U, which suits insulators: a U favours moments, and an order of charges or orbitals that would open a gap can be missed."]}, "run_times": {"this_property": ["Our DFT code, r²SCAN+U single point with density of states (32 atoms, 225 k-points, 1,024-point k-mesh for the density of states, spin-polarised): 2.6 min on 16 vCPUs (AMD EPYC)."]}}